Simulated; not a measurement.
{"formula": "ScSbSe3", "space_group": "P2_1/m", "property": "self-trapping of a carrier as a small polaron", "of": {"carrier": "hole"}, "method": {"name": "r²SCAN+rVV10 supercell at one k-point, searched from several distortions in PBEsol, with the carrier's self-interaction avoided by taking its energy from an orbital of the distorted, neutral cell and its forces from a run with a twentieth of it", "program": "VASP 6.6.1, with our DFT code for the permittivities", "known_error": "In 34 cases in oxides and halides, of which only three were free holes, it agreed with measurement on whether a carrier traps itself."}, "notes": ["A starting distortion around a single atom was calculated for Se and Sb, and for no other element.", "Only a few of the crystal's bonds and sites were distorted, so a trap elsewhere isn't ruled out.", "The values leave out spin–orbit coupling.", "The remaining notes are on the crystal's structure and ground state.", "Without spin–orbit coupling, a narrow gap in r²SCAN+rVV10 of a compound of Sb, Te, Hg or Tl can be too wide as well as too narrow."], "values": {"trapping_energy_eV": 0.0}, "structure": {"cell": {"a": 7.007, "b": 3.888, "c": 9.657, "beta": 89.94}, "sites": [["Sc", "2e", 0.0688, 0.25, 0.326], ["Sb", "2e", 0.4195, 0.25, 0.7017], ["Se", "2e", 0.0876, 0.25, 0.8323], ["Se", "2e", 0.397, 0.25, 0.1587], ["Se", "2e", 0.7772, 0.25, 0.5095]], "relaxed_in": "r²SCAN+rVV10", "starting_structure": "a calculated one from the Alexandria database"}, "ground_state": {"method": "r²SCAN+rVV10", "program": "our DFT code", "energy_above_hull_meV_per_atom": 27, "magnetic_order": "none"}, "notes_on_the_results": {"notes": ["The supercell has 50 atoms, and its images lie 10.5 Å apart. In that cell, at one mean-value k-point, away from Γ, VASP relaxed six starting distortions with PBEsol, in which none bound the hole, and then the likeliest of them with r²SCAN+rVV10. In r²SCAN+rVV10, at that k-point, the undistorted cell's highest filled orbital is 65% on Se, 23% on Sb and 12% on Sc, counting only what lies within spheres about the atoms.", "No self-trapped hole was found. From the likeliest starting structure it spread too far to count as localised in both functionals, even when the forces that it exerts on the atoms were artificially increased. So the trapping energy is given as 0. A large polaron, wider than the cell, isn't ruled out."]}, "run_times": {"this_property": ["Our DFT code, r²SCAN single point, 2 runs (10 atoms): 7 s (36 k-points) and 13 s (144 k-points) on 4 vCPUs (AMD EPYC).", "Our DFT code, r²SCAN single point with band energies (10 atoms, 96 k-points, bands at 139 k-points): 12 s on 16 vCPUs (AMD EPYC).", "Our DFT code, r²SCAN single point with band energies (10 atoms, 96 k-points, bands at 40 k-points): 18 s on 4 vCPUs (AMD EPYC).", "Our DFT code, r²SCAN DFPT Γ-point phonons, permittivity and Born charges with their ground state (10 atoms, 96 k-points, further k-points of its own for the field's response): 82 s on 16 vCPUs (AMD EPYC)."]}}